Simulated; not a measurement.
{"formula": "BaPtBiAs", "space_group": "Cmcm", "property": "optical response and colour of a metal", "method": {"name": "r²SCAN+rVV10", "program": "dft", "known_error": "In our tests on 21 metals, its reflectance near 633 nm missed the measured one by 4 percentage points in the median, but by 19 to 28 in copper, TiN and AuAl₂, and in an earlier test by 38 in VN."}, "notes": ["The spectrum is that of independent particles, without local fields or spin–orbit coupling. The free electrons' damping isn't calculated, but taken as 0.1 eV. The transitions between bands are smeared by 0.1 eV, and their lifetimes, which would smooth peaks and dips, are left out.", "A reflectance is a flat surface's at normal incidence, and the colour is that of its mirror reflection in daylight. They and ε are means over polarisations. The film is free-standing and has that mean ε, and the sunlight is AM1.5G. The sphere is far smaller than the wavelength, and a value for a range is a mean over photon energy.", "The lowest plasmon is taken as the first energy at which ε₁ rises through zero with an ε₂ under 2, or under 5 if that zero is sharp. The strongest peak of energy loss can lie far higher. Over 8 eV ε₁ often grazes zero, so the plasmon can be many eV wide, and another zero could have counted. Its energy hasn't been tested against measurement."], "structure": {"cell": {"a": 4.761, "b": 18.682, "c": 4.834}, "sites": [["Ba", "4c", 0, 0.1172, 0.25], ["Pt", "4c", 0, 0.2986, 0.25], ["Bi", "4c", 0, 0.45, 0.25], ["As", "4c", 0, 0.7485, 0.25]], "relaxed_in": "r²SCAN+rVV10", "starting_structure": "a calculated one from the Open Quantum Materials Database"}, "values": {"unscreened_plasma_energy_of_free_electrons_eV": 3.39, "least_unscreened_plasma_energy_over_polarisations_eV": 1.81, "polarisation_of_plasmon_and_onset": "along a", "lowest_plasmon_eV": 11.93, "interband_onset_eV": null, "reflectance_percent": {"450 nm": 46, "550 nm": 44, "633 nm": 47, "650 nm": 47}, "permittivity_at_633_nm": {"ε1": 0.7, "ε2": 17}, "interband_ε2": {"0.5 eV": 34, "0.75 eV": 26, "1 eV": 26, "1.25 eV": 20, "1.5 eV": 19, "2 eV": 16, "3 eV": 11, "5 eV": 7.3}, "colour_CIELAB": {"L*": 73, "a*": 2, "b*": 0, "C*": 2}, "sunlight_absorbed_by_an_opaque_piece_percent": 47, "daylight_through_a_10_nm_film_percent": 31, "width_of_hyperbolic_range_eV": 0.0, "absorption_of_a_small_sphere_in_water_um2_per_um3": {"400 to 700 nm": 18, "700 to 1350 nm": 7.5}, "mean_interband_ε2_from_800_to_2500_nm": 24}, "ground_state": {"method": "r²SCAN+rVV10", "program": "dft", "energy_above_hull_meV_per_atom": 21, "magnetic_order": "none"}, "notes_on_the_results": {"notes": ["The free electrons' plasma energy is 3.39 eV (4.1 along a, 1.8 along b and 3.9 along c). The plasmon is given for light polarised along a, where the crystal conducts best. That polarisation's ε₁ first rises through zero at 1.78 eV, but with an ε₂ of 6.9 that is too damped to count as a plasmon. The lowest zero that is sharp, or has little loss, is the plasmon at 11.93 eV.", "For light polarised along a, the ε₂ of the transitions between bands is already over 1 at 0.3 eV, the lowest energy that is looked at, so no onset is given. A clear window, in which it stays under 1 just above the plasmon, is looked for only where the plasmon lies under 5 eV.", "At 633 nm, by axis, ε is 1.5 + 7.4i along a, 0.83 + 25i along b and −0.18 + 18i along c. Depending on the polarisation, it reflects 34% along a, 56% along b and 52% along c, a contrast of 23 points by the unrounded values.", "The absorption of a small sphere of it in water has no strong, clear peak between 0.5 and 5 eV, but rises to 60 μm² per μm³ by 5 eV. The sphere's plasmon needs ε₁ near −3.5 and a small ε₂.", "From 1.95 eV to 5.65 eV, ε₁ is negative for one polarisation and positive for another, and that is the widest of several such stretches. But to count as hyperbolic it has to be larger in size than ε₂ in both, and no such range is 0.05 eV wide. Within that stretch it comes nearest at 3.96 eV, where ε is 3.0 + 8.4i along a, −2.9 + 7.7i along b and 0.16 + 8.6i along c."]}, "run_times": {"this_property": ["r²SCAN+rVV10 single point with independent-particle optics (8 atoms, 270 k-points, 135-point k-mesh for the optics, 139 bands, k·p interpolation between the k-points): 2.2 min on 4 vCPUs (Intel Xeon)."]}}